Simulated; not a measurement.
{"formula": "RhCuSn4", "space_group": "I4/mcm", "property": "orbital make-up of the electronic states", "method": {"name": "r²SCAN, with Löwdin's projections of the states", "program": "our DFT code", "known_error": "In our tests on 61 crystals, our DFT code and VASP agreed within 0.05 eV on a centre and 1 point on a share nine times in ten, but another choice of orbitals often changes a share by 10 to 60% of itself, and typically moves a centre by 0.1 eV, or by 0.3 for an early metal's d and 0.7 for a metal's p."}, "notes": ["Our DFT code projects the states on free atoms' orbitals, made orthogonal by Löwdin's method, and our own script averages over energy, so counts and shares are approximate.", "A shell's centre is the mean energy of the middle 80% of its filled states, over all its element's atoms, and its marks are the means around their 10% and 90% points. Its count includes its share of the bonds, so a formally empty shell has one too.", "Energies are from the Fermi level, and states are counted down to −12 eV, or −17 for Sn 5s and Sn 5p. A shell may have gaps between its marks, so its centre is a mean and needn't be a level. Weight in a distant band can pull a mark far out, and the centre too.", "Densities of states are of both spins, and are converged to about 5%, except beside narrow peaks and in dips. Those at the Fermi level are averaged over about 0.1 eV, so beside a steep edge they take in its tail.", "The rest of the states lies in shells that aren't named, such as most elements' outer s, or in no orbital, as between the atoms. Most metals' empty p shells aren't projected on, so their neighbours' counts and shares take in part of that weight.", "These states are calculated without spin–orbit coupling, which would split Sn 5p.", "The remaining notes are on the crystal's structure and ground state.", "r²SCAN puts grey tin, the reference for Sn, about 0.1 eV per atom too far below white tin, the metal (against the real difference in Mehl et al., arXiv:2010.07168). So a metal's formation energy can be about 0.1 eV too high for each Sn atom, as our fit to measured intermetallics also finds, with a wide scatter. That changes its energy above the hull only where elemental Sn is a competing phase."], "structure": {"cell": {"a": 6.607, "c": 11.2}, "sites": [["Rh", "4a", 0, 0, 0.25], ["Cu", "4c", 0, 0, 0], ["Sn", "16l", 0.1596, 0.6596, 0.133]], "relaxed_in": "r²SCAN", "starting_structure": "a calculated one from the Alexandria database"}, "values": {"filled_shells": {"Rh 4d": {"electrons_per_atom": 8.5, "centre_eV": -3.13, "lower_mark_eV": -5.2, "upper_mark_eV": -1.5}, "Cu 3d": {"electrons_per_atom": 9.8, "centre_eV": -3.24, "lower_mark_eV": -4.2, "upper_mark_eV": -2.2}, "Sn 5s": {"electrons_per_atom": 1.5, "centre_eV": -7.51, "lower_mark_eV": -10.7, "upper_mark_eV": -2.3}, "Sn 5p": {"electrons_per_atom": 2.6, "centre_eV": -3.93, "lower_mark_eV": -8.8, "upper_mark_eV": -1.0}}, "states_at_the_fermi_level_per_eV_per_atom": 0.26, "mean_states_per_eV_per_atom_in_ranges_from_the_fermi_level": {"−1.5 to 0 eV": 0.37, "−0.3 to 0 eV": 0.25, "0 to 0.3 eV": 0.3, "0 to 1.5 eV": 0.43}, "shares_at_the_fermi_level_percent": {"Sn 5p": 47, "Rh 4d": 24, "Sn 5s": 21, "Cu 3d": 4, "the rest": 5}, "states_at_the_fermi_level_per_eV_per_atom_of_its_element": {"Rh 4d": 0.37, "Cu 3d": 0.059, "Sn 5s": 0.08, "Sn 5p": 0.18}}, "ground_state": {"method": "r²SCAN", "program": "our DFT code", "energy_above_hull_meV_per_atom": 79, "magnetic_order": "none"}, "notes_on_the_results": {"notes": ["Within 1.5 eV of the Fermi level the density of states, per eV and atom and averaged over about 0.1 eV, is highest (0.63) at the lower end of that range. Within 1.5 eV of the Fermi level it is lowest (0.22) at −0.05 eV."]}, "run_times": {"this_property": ["Our DFT code, r²SCAN single point with density of states (12 atoms, 7×7×7 k-mesh, 12×12×12 k-mesh for the density of states): 49 s on 16 vCPUs (Intel Xeon)."]}}